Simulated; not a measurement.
{"formula": "ZnGa2Se4", "space_group": "I-4", "property": "pair of antisites", "of": {"defect": "Ga and Zn on each other's sites", "charge": 0}, "method": {"name": "r²SCAN supercell, relaxed in a fixed cell", "program": "dft", "known_error": "It wasn't checked against measurement; in our tests larger cells changed it by up to 0.52 eV, and may change it by more where the two atoms aren't neighbours or leave their sites."}, "notes": ["Two nearby atoms of unlike elements, from among Ga and Zn, were exchanged in a supercell of 63 atoms that repeats every 10.9 Å, and all atoms were relaxed in the fixed cell.", "Only the neutral defect was calculated, though in a crystal with a gap a charged one may cost less.", "An element's sites are numbered in the order in which the structure lists them.", "The remaining notes are on the crystal's structure and ground state.", "The gap in r²SCAN is typically 20 to 30% too narrow, by our tests."], "values": {"energy_to_exchange_two_nearby_atoms_eV": 0.33}, "structure": {"cell": {"a": 5.569, "c": 10.929}, "sites": [["Zn", "2a", 0, 0, 0], ["Ga", "2b", 0, 0, 0.5], ["Ga", "2c", 0, 0.5, 0.25], ["Se", "8g", 0.2362, 0.257, 0.6322]], "relaxed_in": "r²SCAN", "starting_structure": "a calculated one from the Materials Project"}, "ground_state": {"method": "r²SCAN", "program": "dft", "energy_above_hull_meV_per_atom": 0, "magnetic_order": "none"}, "notes_on_the_results": {"notes": ["The cheapest pair is Ga1–Zn (3.94 Å), whose exchange takes 0.33 eV.", "The mean distance to the atoms that were nearest to each site goes from 2.42 to 2.45 Å with Zn on Ga1's site (4 Se) and from 2.47 to 2.44 Å with Ga on Zn's site (4 Se).", "The crystal's gap in r²SCAN is 2.04 eV, and the swap leaves no level deep in it, and no free electrons or holes.", "A learned potential (PET-OMat) gave DFT its first guesses, and found no other low minimum by pushing the atoms around this pair, leaving aside any in which it goes back. Also relaxed: Ga2–Zn (3.90 Å), 0.01 eV higher."]}, "run_times": {"this_property": ["The learned potential PET-OMat, relaxations of a supercell with an antisite pair (63 atoms, 2 defect positions): 33 s on 16 vCPUs (AMD EPYC).", "r²SCAN relaxation in a fixed cell, 3 runs (63 atoms, 4 k-points): from 52 s (5 steps) to 2.0 min (4 steps) on 4 vCPUs, summing to 4.0 min.", "r²SCAN single point, 8 runs: from 3 s (7 atoms, 36 k-points) to 6.7 min (63 atoms, 3×3×3 k-mesh) on 4 vCPUs, summing to 19 min.", "Together these used 1.7 vCPU-hours.", "Its runs, timed or not, include those on the perfect crystal."]}}